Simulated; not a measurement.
{"formula": "NaCeMgCl6", "space_group": "P-31c", "property": "magnetic ordering temperature, exchange couplings and magnons", "method": {"name": "r²SCAN+U (U = 1 eV on Ce) fit to collinear orders' energies, with a classical Monte Carlo", "program": "The DFT code and UppASD 6.0.2", "known_error": "Our tests had too few crystals with such spins to give its error."}, "notes": ["These values belong to the calculated collinear order, which may well not be the real one, and another order would have others.", "The couplings are from the energies of collinear orders, with the relaxed crystal held. 9 runs were made, in cells of up to 36 atoms. The k-meshes have 12 to 32 points.", "The remaining notes are on the crystal's structure and ground state.", "In our tests on UO₂, CeO₂ and CeF₃, the gap in r²SCAN+U was about 1 to 3 eV too narrow (against the measured gaps in Chen and Kaltsoyannis, J. Phys. Chem. C 126, 11426, 2022; Lukens et al., Chemical Science, 2023; and Itoh et al., Journal of Luminescence, 2009).", "r²SCAN+U can choose the wrong magnetic order, or give one to a crystal that really has none."], "caution": "Some of these results are doubtful; see the notes after them.", "structure": {"cell": {"a": 6.797, "c": 12.138}, "sites": [["Na", "2b", 0, 0, 0], ["Ce", "2c", "1/3", "2/3", 0.25], ["Mg", "2d", "2/3", "1/3", 0.25], ["Cl", "12i", 0.0289, 0.3651, 0.6304]], "relaxed_in": "r²SCAN+U (U = 1 eV on Ce)", "starting_structure": "a calculated one from the Alexandria database"}, "values": {"curie_temperature_K": null}, "ground_state": {"method": "r²SCAN+U", "program": "dft", "energy_above_hull_meV_per_atom": 41, "magnetic_order": "ferromagnetic", "kind_of_order_is_decided_in_this_method": false}, "notes_on_the_results": {"notes": ["Because of the f moments of Ce, none of the figures below is given as a value.", "They are fitted to E = −Σ J e·e over pairs of unit vectors, so a positive J favours parallel spins. There are 2 couplings, out to 7.2 Å, which take in those of longer bonds. The fit misses the energies by 0.00 meV per spin, where those energies span 0.01 meV per spin. The spins are Ce 1.0 μB, by the orders' net moments. Spin–orbit coupling is left out, and the functional describes the f moments of Ce badly, so what follows may be far from the truth.", "No coupling reaches 0.01 meV, so its spins are as good as free, and there are no values.", "The remaining notes are on the crystal's structure and ground state.", "The magnetic order is undecided, since the lowest states are too close to rank with confidence."]}, "run_times": {"this_property": ["r²SCAN+U single point, 2 runs (18 atoms, 32 k-points, spin-polarised): 41 to 54 s each on 4 vCPUs (Intel Xeon).", "r²SCAN+U single point, 7 runs (36 atoms, spin-polarised): from 25 s to 62 s (both of those: 12 k-points) on 16 vCPUs, summing to 4.6 min.", "Together these used 80 vCPU-minutes."]}}